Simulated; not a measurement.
{"reaction": "SnCl3(hfac) → SnCl3 + hfac", "what": "Loss of hfac from trichloro(hexafluoroacetylacetonato)tin as a radical, in the gas", "ligands": {"hfac": "hexafluoroacetylacetonato"}, "about": "Each species is calculated as one uncharged molecule in vacuum, in its lowest form found, whatever its form in a real solid, liquid or vapour. Molecules are chosen to fill series, and some have never been made.", "series": ["Loss of hfac from MCl3(hfac) as a radical, in the gas", "Loss of X from SnCl3X as a radical, in the gas"], "method": {"program": "The DFT code, in Gaussian basis sets, with all electrons and scalar relativity (X2C).", "structures": "Shapes, conformers and spins were searched with the learned potential OrbMol-v2. The lowest few of each spin were then relaxed in PBE0-D3(BJ), which also gave the harmonic vibrations. That used x2c-TZVPPall on C and H, and the energies' basis on other atoms.", "energies": "Single points on those structures, each with a search for lower electronic states, in x2c-TZVPPall (quadruple zeta from K on) with added diffuse functions, and with no counterpoise correction. Open shells are unrestricted, and so is a singlet where that lowers it. Each species has the spin that is lowest in ωB97M-V, which is the main method. ωB97M(2) is a double hybrid.", "CCSD(T)": "On restricted Hartree–Fock orbitals, in x2c-TZVPPall, plus MP2's change on going to x2c-QZVPPall with added diffuse functions. Hf to Hg instead have cc-pwCVTZ-PP and cc-pwCVQZ-PP, with core potentials. The valence is correlated, with any shells just under it, and the rest is frozen. It isn't extrapolated to a complete basis.", "thermal_terms": "An ideal gas at 1 bar, of rigid rotors with PBE0-D3(BJ)'s unscaled harmonic vibrations. The entropy of modes under about 100 cm⁻¹ is damped by Grimme's formula. Only one conformer counts, so entropies and free energies of floppy molecules are rough. All the methods share these terms, and the spin–orbit shift.", "charges_and_bond_orders": "Intrinsic charges and spin populations come from the DFT code's own form of intrinsic atomic orbitals, and bond orders are Wiberg–Mayer indices in similar orbitals.", "spin_orbit_coupling": "Its shift is that of self-consistent two-component PBE0, in a triple-zeta basis with spin–orbit core potentials on heavy atoms. A light degenerate radical has its first-order lowering instead, and a free F, Cl or Br atom has its hydride's shift plus that lowering (an atom's from the DFT code's built-in PBE atom)."}, "check_against_measurements": "This reaction counts as unchecked, as the check had too few cases like it. On 36 measured main-group bond enthalpies (nearly all to H, halogens or alkyls, and none of them to Ga or In), ωB97M-V is off by a mean of 10 kJ/mol (3.1%), and passes the marks that were set beforehand.", "check_of_the_search": "Of 139 random reactions that were searched again, with 2.5 times the effort and other random starts, 0 of 263 species and 2 of 32 saddles came out over 4 kJ/mol lower. The largest fall in a barrier was 41 kJ/mol (13%). The reaction enthalpies moved by a mean of 0.1 kJ/mol (0.04%). That leaves out 1 whose repeat hadn't ended.", "products_less_reactants": {"enthalpy_at_298_K_kJ_per_mol": {"ωB97M-V": 294.5, "PBE0-D3(BJ)": 283.4, "r²SCAN-D4": 285.8, "ωB97M(2)": 305.7, "CCSD(T)": 298.4}, "agreement": "The 5 values agree on its sign. They span 22 kJ/mol, or 8% of ωB97M-V's.", "its_parts_kJ_per_mol": {"ωB97M-V electronic energy": 305.5, "spin–orbit shift": -0.4, "PBE0-D3(BJ) zero-point energy": -11.3, "heating to 298 K": 0.7}, "PBE0-D3(BJ)_entropy_at_298_K_J_per_mol_K": 210, "ωB97M-V_Gibbs_energy_at_1_bar_kJ_per_mol": {"298 K": 232, "500 K": 187, "700 K": 143}, "D3(BJ)_dispersion's_part_of_PBE0's_value_kJ_per_mol": 16.8}, "the_broken_bond_in_PBE0-D3(BJ)": {"ligand": "hfac", "binds": "by 2 of its 2 possible donor atoms", "distances_Å": {"Sn–O": [2.073, 2.192]}, "sum_of_those_bonds'_orders": 0.79, "ligand's_intrinsic_charge_e": -0.42, "ligand's_Bader_charge_e": -0.67, "electronic_energy_to_part_the_unrelaxed_fragments_kJ_per_mol": 343, "their_relaxation_afterwards_kJ_per_mol": {"the rest": -12, "the ligand": -39}}, "ceilings_on_the_rate": {"method": "A rough ceiling, as no path was searched: the equilibrium constant, times the rate at which the two products would rejoin if every collision of hard spheres 5 Å across did so, and at most kT/h. A barrier to rejoining, a change of spin or the need to line up makes the real rate lower, perhaps by powers of ten. It's the forward rate alone, in the high-pressure limit, so a small molecule at a reactor's pressure can be far slower, and a surface far faster. The rates aren't checked against measurements, and an error of 10 kJ/mol changes one 8-fold at 300 °C. The methods share their entropies, whose error can be tenfold too, and isn't in the spread.", "200 °C": {"log10_of_the_rate_per_s": {"ωB97M-V": -11.7, "PBE0-D3(BJ)": -10.5, "r²SCAN-D4": -10.8, "ωB97M(2)": -13.0, "CCSD(T)": -12.2}, "spread_across_methods_in_powers_of_ten": 2.5, "in_ωB97M-V": {"set_by": "the products' parting", "ΔH_kJ_per_mol": 293, "log10_of_the_prefactor_of_exp(−ΔH/RT)_per_s": 20.6}}, "300 °C": {"log10_of_the_rate_per_s": {"ωB97M-V": -6.0, "PBE0-D3(BJ)": -5.0, "r²SCAN-D4": -5.2, "ωB97M(2)": -7.1, "CCSD(T)": -6.4}, "spread_across_methods_in_powers_of_ten": 2.0, "in_ωB97M-V": {"set_by": "the products' parting", "ΔH_kJ_per_mol": 292, "log10_of_the_prefactor_of_exp(−ΔH/RT)_per_s": 20.6}}, "400 °C": {"log10_of_the_rate_per_s": {"ωB97M-V": -2.0, "PBE0-D3(BJ)": -1.2, "r²SCAN-D4": -1.4, "ωB97M(2)": -2.9, "CCSD(T)": -2.3}, "spread_across_methods_in_powers_of_ten": 1.7, "in_ωB97M-V": {"set_by": "the products' parting", "ΔH_kJ_per_mol": 291, "log10_of_the_prefactor_of_exp(−ΔH/RT)_per_s": 20.5}}}, "species": [{"species": "SnCl3(hfac)", "name": "trichloro(hexafluoroacetylacetonato)tin", "formula": "C5HCl3F6O2Sn", "spin": "singlet", "starts_relaxed": {"by the learned potential": 24, "by DFT, until clearly higher": 3}, "in_PBE0-D3(BJ)": {"bonds_to_the_centre": [{"ligand": "Cl", "count": 1, "distances_Å": {"Sn–Cl": 2.316}, "bond_order": 0.8, "relaxed_force_constant_N_per_m": 225, "ligand's_intrinsic_charge_e": -0.36}, {"ligand": "Cl", "count": 2, "distances_Å": {"Sn–Cl": 2.298}, "bond_order": 0.84, "relaxed_force_constant_N_per_m": 234, "ligand's_intrinsic_charge_e": -0.34}, {"ligand": "hfac", "count": 1, "binds": "by 2 of its 2 possible donor atoms", "distances_Å": {"Sn–O": [2.073, 2.192]}, "sum_of_those_bonds'_orders": 0.79, "ligand's_intrinsic_charge_e": -0.42}], "angles_degrees": {"Cl–Sn–Cl": [101, 123], "Cl–Sn–O": [84, 85, 88, 116, 117, 168], "O–Sn–O": [81]}, "centre's_charge_e": {"intrinsic": 1.46, "Bader": 2.26}, "dipole_moment_D": 2.98, "highest_filled_level_eV": -8.91, "orbital_gap_eV": 5.14, "zero_point_energy_kJ_per_mol": 186.7, "entropy_at_298_K_J_per_mol_K": 598, "strongest_harmonic_infrared_bands_[cm⁻¹,km/mol]": [[1216, 463], [1249, 535], [1276, 484], [1605, 245], [1708, 492]], "atoms_Å": "Sn 0.000 0.000 0.000; Cl 0.018 2.159 0.838; Cl 0.731 0.357 -2.149; Cl -2.153 -0.636 0.489; F 2.476 -0.955 3.898; C 3.115 -1.324 2.793; F 3.795 -2.438 3.054; F 3.981 -0.372 2.464; C 2.105 -1.525 1.653; O 1.460 -0.459 1.399; C 1.993 -2.755 1.051; C 1.074 -2.960 0.017; C 0.964 -4.354 -0.632; F 1.230 -4.266 -1.930; F 1.814 -5.223 -0.087; F -0.269 -4.822 -0.479; O 0.294 -2.121 -0.471; H 2.616 -3.568 1.383"}}, {"species": "SnCl3", "name": "tin trichloride", "formula": "Cl3Sn", "spin": "doublet", "⟨S²⟩_in_ωB97M-V": 0.755, "starts_relaxed": {"by the learned potential": 16, "by DFT, until clearly higher": 3}, "in_PBE0-D3(BJ)": {"bonds_to_the_centre": [{"ligand": "Cl", "count": 3, "distances_Å": {"Sn–Cl": 2.331}, "bond_order": 0.89, "relaxed_force_constant_N_per_m": 207, "ligand's_intrinsic_charge_e": -0.33}], "angles_degrees": {"Cl–Sn–Cl": [108]}, "centre's_charge_e": {"intrinsic": 1.0, "Bader": 1.58}, "centre's_intrinsic_spin_population": 0.59, "dipole_moment_D": 1.97, "highest_filled_level_eV": -7.72, "orbital_gap_eV": 2.65, "zero_point_energy_kJ_per_mol": 8.3, "entropy_at_298_K_J_per_mol_K": 348, "strongest_harmonic_infrared_bands_[cm⁻¹,km/mol]": [[118, 6], [345, 10], [366, 146]], "atoms_Å": "Sn 0.000 0.000 0.000; Cl -1.473 1.237 1.317; Cl 0.089 1.012 -2.099; Cl 2.119 0.175 0.958"}}, {"species": "hfac", "name": "the neutral radical of the hexafluoroacetylacetonato ligand", "formula": "C5HF6O2", "smiles": "[O]C(=CC(=O)C(F)(F)F)C(F)(F)F", "spin": "doublet", "⟨S²⟩_in_ωB97M-V": 0.775}], "run_times": ["search over shapes, conformers and spins, with the learned potential OrbMol-v2, 3 runs (4 to 18 atoms): 23 to 67 s each on 4 vCPUs (AMD EPYC).", "PBE0-D3(BJ) relaxations and vibrations, in the DFT code (18 atoms): 659 s on 16 vCPUs (AMD EPYC).", "single points in four functionals, with PBE0's charges and bond orders, in the DFT code (18 atoms): 163 s on 16 vCPUs (AMD EPYC).", "PBE0-D3(BJ) relaxations and vibrations, in the DFT code (4 atoms): 277 s on 4 vCPUs (AMD EPYC).", "single points in four functionals, with PBE0's charges and bond orders, in the DFT code (4 atoms): 46 s on 4 vCPUs (AMD EPYC).", "PBE0-D3(BJ) relaxations and vibrations, in the DFT code (14 atoms): 222 s on 8 vCPUs (AMD EPYC).", "single points in four functionals, with PBE0's charges and bond orders, in the DFT code (14 atoms): 73 s on 8 vCPUs (AMD EPYC).", "PBE0 single points without and with spin–orbit coupling, in the DFT code, 2 runs (14 to 18 atoms): 47 to 154 s each on 8 vCPUs (AMD EPYC).", "CCSD(T) in a triple-zeta basis, and MP2 in a quadruple-zeta one, in the DFT code (18 atoms): 53 s on one H200.", "PBE0 single points without and with spin–orbit coupling, in the DFT code (4 atoms): 43 s on 4 vCPUs (AMD EPYC).", "CCSD(T) in a triple-zeta basis, and MP2 in a quadruple-zeta one, in the DFT code (4 atoms): 57 s on 8 vCPUs (AMD EPYC).", "CCSD(T) in a triple-zeta basis, and MP2 in a quadruple-zeta one, in the DFT code (14 atoms): 47 s on one H100.", "PBE0-D3(BJ) single points of the two unrelaxed fragments, in the DFT code (14 atoms): 36 s on 8 vCPUs (AMD EPYC)."]}